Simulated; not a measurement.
{"formula": "LiGaCl4", "space_group": "I-4", "property": "refractive index and optical absorption", "method": {"name": "r²SCAN+rVV10 by independent particles, moved to HSE06's gap, without excitons, local fields, phonons or spin–orbit coupling", "program": "dft", "known_error": "In our tests on 54 crystals with direct gaps over 1.2 eV, it missed the refractive index measured below the gap by 3% on average, while Abbe numbers were about a quarter too high, and absorption near the edge was often only half the measured."}, "notes": ["The onsets rest on HSE06's gap, which is too narrow in such halides, and leave out excitons, which lower a real edge and so take back part of that error. In our tests on five, that gap lay from 1.5 eV under the measured edge of absorption to 0.3 above it.", "The remaining notes are on the crystal's structure and ground state.", "The gap of a halide in r²SCAN+rVV10 is typically 25 to 35% too narrow, by our tests."], "caution": "The crystal's structure or ground state is in some doubt; see the notes after the results.", "values": {"refractive_index_at_long_wavelengths": 1.67, "electronic_permittivity": 2.8, "refractive_index_at_589_nm": 1.69, "refractive_index_at_589_nm_by_polarisation": {"across c": 1.69, "along c": 1.7}, "birefringence_at_long_wavelengths": 0.002, "birefringence_at_589_nm": 0.002, "abbe_number": 45, "onset_of_direct_absorption_at_1_per_μm_eV": 6.19, "onset_above_band_gap_eV": 0.01, "onset_of_direct_absorption_at_10_per_μm_eV": 6.53, "direct_absorption_at_589_nm_per_μm": 0, "efficiency_of_an_ideal_solar_cell_0.5_μm_thick_by_direct_absorption_percent": 0.0}, "structure": {"cell": {"a": 5.393, "c": 10.28}, "sites": [["Li", "2a", 0, 0, 0], ["Ga", "2c", 0, 0.5, 0.25], ["Cl", "8g", 0.2412, 0.271, 0.1281]], "relaxed_in": "r²SCAN+rVV10", "starting_structure": "a calculated one from the Open Quantum Materials Database"}, "ground_state": {"method": "r²SCAN+rVV10", "program": "dft", "energy_above_hull_meV_per_atom": 6, "magnetic_order": "none"}, "notes_on_the_results": {"notes": ["Every transition is moved up by 0.92 eV, which makes the least direct gap 6.18 eV, as in HSE06. That is also its band gap.", "The transition across r²SCAN+rVV10's least direct gap, at Γ, is allowed: its Kane energy 2|p|²/m is 5.81 eV, as a mean over polarisations (5.5 across c and 6.5 along c). That is summed over the 3 transitions within about 0.03 eV of the lowest.", "The polarisations' onsets lie close together: their spread, from where one reaches 1 per μm to where all do, is 0.02 eV.", "Up to 13 eV, the mean ε₂, smoothed by 0.1 eV, has peaks of 1.7 at 7.3 eV, 5.2 at 9.4 eV and 5.0 at 12.2 eV.", "The remaining notes are on the crystal's structure and ground state.", "The crystal lies 6 meV per atom above another structure of this formula, one from the Materials Project in space group P2_1/c."]}, "run_times": {"this_property": ["HSE06 single point with band energies (6 atoms, 32 k-points, bands at 4 k-points): 6 s on 16 vCPUs (Intel Xeon).", "r²SCAN+rVV10 single point with independent-particle optics (6 atoms, 128 k-points, 50 bands, k·p interpolation between the k-points): 29 s on 4 vCPUs (Intel Xeon).", "r²SCAN+rVV10 single point with independent-particle optics (6 atoms, 128 k-points, 1 k-point for the optics, 17 empty bands): 27 s on 4 vCPUs (Intel Xeon).", "Together these used 5.3 vCPU-minutes."]}}